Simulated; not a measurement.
{"series": "N on O's site in ordered InGaZnO4, at each charge, as a scatterer of heat", "what_changes": "the charge", "about": "These values are gathered from the members' own records, and the series may have further members that aren't given here. A pair of members is compared in the methods that have both. The methods disagree on it if two put it in opposite orders, each by more than any stated margin, and it's otherwise too close to tell if one is within that margin. Signs are counted likewise. A percentage is null where the mean size is within the margin. Agreement between methods doesn't show that they're right.", "quantities": [{"quantity": "the thermal resistivity that 1e20 defects per cm³ add at 300 K, in m K/kW", "methods_and_checks": ["Each value is from VASP's force constants in that method, our T-matrix for one defect, and phono3py's Boltzmann equation, with our own sum over the three lowest branches. HSE06 and PBEsol take part of their force constants from r²SCAN, so the three aren't independent. Scattering by free carriers is left out, and for dopants that give them the measured added resistivity is typically four times r²SCAN's. For other impurities r²SCAN's is typically off by a factor of 1.6, either way. Both missed our pass mark of 1.5. Defects nearly always lower the conductivity, so the tally of signs says little here."], "members": [{"member": "a charge of 0", "note": "It's at 3a (0, 0, 0.0973).", "r²SCAN": 0.781, "HSE06": 0.619, "PBEsol": 1.6}, {"member": "a charge of −1", "note": "It's at 3a (0, 0, 0.0973).", "r²SCAN": 1.52, "HSE06": 1.6, "PBEsol": 1.6}], "agreement": {"all methods": {"on_each_member's_sign": {"agree": 2, "disagree": 0}, "on_each_pair's_order": {"agree": 0, "disagree": 0, "too_close_to_tell": 1}}, "HSE06 against r²SCAN": {"on_each_member's_sign": {"agree": 2, "disagree": 0}, "on_each_pair's_order": {"agree": 1, "disagree": 0}, "mean_difference": -0.041, "mean_absolute_difference_as_percent_of_the_mean_size": 10.5, "mean_absolute_difference_in_changes_between_members_as_percent_of_their_mean_size": 32.7}, "PBEsol against r²SCAN": {"on_each_member's_sign": {"agree": 2, "disagree": 0}, "on_each_pair's_order": {"agree": 0, "disagree": 0, "too_close_to_tell": 1}, "mean_difference": 0.45, "mean_absolute_difference_as_percent_of_the_mean_size": 39.1, "mean_absolute_difference_in_changes_between_members_as_percent_of_their_mean_size": 100.0}}}, {"quantity": "the fall in the conductivity, as a mean over directions, at 300 K with 1e20 defects per cm³, in per cent", "methods_and_checks": ["Each value is from VASP's force constants in that method, our T-matrix for one defect, and phono3py's Boltzmann equation, with our own sum over the three lowest branches. HSE06 and PBEsol take part of their force constants from r²SCAN, so the three aren't independent. Scattering by free carriers is left out, and for dopants that give them the measured added resistivity is typically four times r²SCAN's. For other impurities r²SCAN's is typically off by a factor of 1.6, either way. Both missed our pass mark of 1.5. Defects nearly always lower the conductivity, so the tally of signs says little here."], "members": [{"member": "a charge of 0", "note": "It's at 3a (0, 0, 0.0973).", "r²SCAN": 1.9, "HSE06": 1.6, "PBEsol": 3.6}, {"member": "a charge of −1", "note": "It's at 3a (0, 0, 0.0973).", "r²SCAN": 3.6, "HSE06": 3.9, "PBEsol": 3.6}], "agreement": {"margin": 1.0, "all methods": {"on_each_member's_sign": {"agree": 2, "disagree": 0}, "on_each_pair's_order": {"agree": 0, "disagree": 0, "too_close_to_tell": 1}}, "HSE06 against r²SCAN": {"on_each_member's_sign": {"agree": 2, "disagree": 0}, "on_each_pair's_order": {"agree": 1, "disagree": 0}, "mean_difference": 0.0, "mean_absolute_difference_as_percent_of_the_mean_size": 10.9, "mean_absolute_difference_in_changes_between_members_as_percent_of_their_mean_size": 35.3}, "PBEsol against r²SCAN": {"on_each_member's_sign": {"agree": 2, "disagree": 0}, "on_each_pair's_order": {"agree": 0, "disagree": 0, "too_close_to_tell": 1}, "mean_difference": 0.85, "mean_absolute_difference_as_percent_of_the_mean_size": 30.9, "mean_absolute_difference_in_changes_between_members_as_percent_of_their_mean_size": 100.0}}}, {"quantity": "the guest's mean stiffness against being moved alone, as a change in per cent from that of the atom that it replaces", "methods_and_checks": ["Each value is from VASP's force constants in that method, our T-matrix for one defect, and phono3py's Boltzmann equation, with our own sum over the three lowest branches. HSE06 and PBEsol take part of their force constants from r²SCAN, so the three aren't independent. Scattering by free carriers is left out, and for dopants that give them the measured added resistivity is typically four times r²SCAN's. For other impurities r²SCAN's is typically off by a factor of 1.6, either way. Both missed our pass mark of 1.5."], "members": [{"member": "a charge of 0", "note": "It's at 3a (0, 0, 0.0973).", "r²SCAN": 9.0, "HSE06": 10.0, "PBEsol": 10.0}, {"member": "a charge of −1", "note": "It's at 3a (0, 0, 0.0973).", "r²SCAN": 37.0, "HSE06": 40.0, "PBEsol": 41.0}], "agreement": {"margin": 2.0, "all methods": {"on_each_member's_sign": {"agree": 2, "disagree": 0}, "on_each_pair's_order": {"agree": 1, "disagree": 0}}, "HSE06 against r²SCAN": {"on_each_member's_sign": {"agree": 2, "disagree": 0}, "on_each_pair's_order": {"agree": 1, "disagree": 0}, "mean_difference": 2.0, "mean_absolute_difference_as_percent_of_the_mean_size": 8.7, "mean_absolute_difference_in_changes_between_members_as_percent_of_their_mean_size": 7.1}, "PBEsol against r²SCAN": {"on_each_member's_sign": {"agree": 2, "disagree": 0}, "on_each_pair's_order": {"agree": 1, "disagree": 0}, "mean_difference": 2.5, "mean_absolute_difference_as_percent_of_the_mean_size": 10.9, "mean_absolute_difference_in_changes_between_members_as_percent_of_their_mean_size": 10.7}}}]}